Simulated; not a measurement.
{"formula": "K2SrMgCl6", "space_group": "P2_1/c", "property": "electric field gradients and quadrupole couplings", "method": {"name": "r²SCAN+rVV10", "program": "dft", "known_error": "In our tests on 74 crystals, 83 quadrupole couplings of various elements lay typically 10% from the measured ones, and within 25% four times in five, though small ones can be far off."}, "notes": ["The gradients are for atoms at rest. Vzz is the tensor's principal value of largest size. A coupling is the size of eQVzz/h, for the isotope's tabulated quadrupole moment Q (Stone, IAEA, INDC(NDS)-0833, 2021). A site's number counts its element's sites in the structure's order.", "The remaining notes are on the crystal's structure and ground state.", "The gap of a halide in r²SCAN+rVV10 is typically 25 to 35% too narrow, by our tests."], "caution": "Some of these results are doubtful; see the notes after them.", "structure": {"cell": {"a": 7.097, "b": 7.465, "c": 12.418, "beta": 124.27}, "sites": [["K", "4e", 0.2762, 0.0723, 0.7525], ["Sr", "2a", 0, 0, 0], ["Mg", "2d", 0.5, 0, 0.5], ["Cl", "4e", 0.1682, 0.0264, 0.2681], ["Cl", "4e", 0.2612, 0.6824, 0.0499], ["Cl", "4e", 0.3766, 0.2149, 0.053]], "relaxed_in": "r²SCAN+rVV10", "starting_structure": "a calculated one from the Alexandria database"}, "values": {"sites": {"K": {"Vzz_1e21_V_per_m2": -0.89, "asymmetry": 0.32, "isotope": "39K", "quadrupole_coupling_size_MHz": 1.29, "highest_NQR_line_MHz": 0.658}, "Sr": {"Vzz_1e21_V_per_m2": 0.53, "asymmetry": 0.88, "isotope": "87Sr", "quadrupole_coupling_size_MHz": 3.92, "highest_NQR_line_MHz": 0.61}, "Mg": {"Vzz_1e21_V_per_m2": 0.185, "asymmetry": 0.4, "isotope": "25Mg", "quadrupole_coupling_size_MHz": 0.888, "highest_NQR_line_MHz": 0.259}, "Cl1": {"Vzz_1e21_V_per_m2": 5.13, "asymmetry": 0.24, "Vzz_axis": "towards a neighbouring Mg", "isotope": "35Cl", "quadrupole_coupling_size_MHz": 10.1, "highest_NQR_line_MHz": 5.11}, "Cl2": {"Vzz_1e21_V_per_m2": 4.92, "asymmetry": 0.11, "Vzz_axis": "towards a neighbouring Mg", "isotope": "35Cl", "quadrupole_coupling_size_MHz": 9.72, "highest_NQR_line_MHz": 4.87}, "Cl3": {"Vzz_1e21_V_per_m2": 4.99, "asymmetry": 0.19, "Vzz_axis": "towards a neighbouring Mg", "isotope": "35Cl", "quadrupole_coupling_size_MHz": 9.85, "highest_NQR_line_MHz": 4.96}}}, "ground_state": {"method": "r²SCAN+rVV10", "program": "dft", "energy_above_hull_meV_per_atom": 29, "magnetic_order": "none"}, "notes_on_the_results": {"notes": ["By Löwdin's projections, Cl1's p orbital along the axis of Vzz holds 1.85 electrons, and the two across it 1.92 each on average; Cl2's p orbital along the axis of Vzz holds 1.85 electrons, and the two across it 1.92 each on average; Cl3's p orbital along the axis of Vzz holds 1.85 electrons, and the two across it 1.92 each on average. These counts move charge from anions to cations, so they compare only between sites with like neighbours, and to about 0.03 electron. In our tests an imbalance of under 0.2 electron followed the gradient poorly.", "Where the asymmetry is near 1, Vzz's sign and axis say little."]}, "run_times": {"this_property": ["r²SCAN+rVV10 single point with electric field gradients (20 atoms, 72 k-points): 11 s on 16 vCPUs (Intel Xeon).", "r²SCAN+rVV10 single point (20 atoms, 72 k-points): 22 s on 16 vCPUs (Intel Xeon).", "Together these used 8.8 vCPU-minutes."]}}